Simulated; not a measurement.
{"formula": "Mg2ZnGa", "space_group": "P4/mmm", "property": "electric field gradients and quadrupole couplings", "method": {"name": "r²SCAN", "program": "dft", "known_error": "In our tests on 74 crystals, 83 quadrupole couplings of various elements lay typically 10% from the measured ones, and within 25% four times in five, though small ones can be far off."}, "notes": ["The gradients are for atoms at rest. Vzz is the tensor's principal value of largest size. A coupling is the size of eQVzz/h, for the isotope's tabulated quadrupole moment Q (Stone, IAEA, INDC(NDS)-0833, 2021)."], "caution": "Some of these results are doubtful; see the notes after them.", "structure": {"cell": {"a": 4.246, "c": 3.971}, "sites": [["Mg", "2e", 0, 0.5, 0.5], ["Zn", "1a", 0, 0, 0], ["Ga", "1c", 0.5, 0.5, 0]], "relaxed_in": "r²SCAN", "starting_structure": "a calculated one from the Alexandria database"}, "values": {"sites": {"Mg": {"Vzz_1e21_V_per_m2": 0.17, "asymmetry": 0.33, "isotope": "25Mg", "quadrupole_coupling_size_MHz": 0.834, "highest_NQR_line_MHz": 0.245}, "Zn": {"Vzz_1e21_V_per_m2": -0.65, "asymmetry": 0.0, "isotope": "67Zn", "quadrupole_coupling_size_MHz": 1.91, "highest_NQR_line_MHz": 0.572}, "Ga": {"Vzz_1e21_V_per_m2": -2.25, "asymmetry": 0.0, "Vzz_axis": "along c", "isotope": "69Ga", "quadrupole_coupling_size_MHz": 9.29, "highest_NQR_line_MHz": 4.65}}}, "ground_state": {"method": "r²SCAN", "program": "dft", "energy_above_hull_meV_per_atom": 73, "magnetic_order": "none"}, "notes_on_the_results": {"notes": ["By Löwdin's projections, Ga's p orbital along the axis of Vzz holds 1.17 electrons, and the two across it 1.15 each on average. These counts move charge from anions to cations, so they compare only between sites with like neighbours, and to about 0.03 electron. In our tests an imbalance of under 0.2 electron followed the gradient poorly.", "At Mg and Zn, a coarser mesh of k-points may change the gradient by up to a quarter, or by 0.04 × 10²¹ V/m² where it is small.", "The remaining notes are on the crystal's structure and ground state.", "Another structure of this formula, one from Alexandria in space group P2_1/m, lies 43 meV per atom below the crystal."]}, "run_times": {"this_property": ["r²SCAN single point with electric field gradients (4 atoms, 13,718 k-points): 19 s on 16 vCPUs (Intel Xeon).", "r²SCAN single point with electric field gradients (4 atoms, 5,488 k-points): 33 s on 4 vCPUs (Intel Xeon).", "r²SCAN single point (4 atoms, 2,816 k-points): 22 s on 4 vCPUs (Intel Xeon).", "Together these used 8.7 vCPU-minutes."]}}